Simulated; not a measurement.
{"formula": "Pu3PO3", "space_group": "R-3", "property": "magnetic ground state among collinear orders", "method": {"name": "r²SCAN", "program": "dft", "known_error": "On compounds of Ce, Yb and the actinides in our tests, it told rightly whether a magnet has a net moment or is an antiferromagnet in 29 of 41, and gave moments to 30 of 43 that have no magnetic order."}, "notes": ["The moments are spins alone, and a site's is that within a sphere whose radius is about 0.4 of its atom's shortest bond.", "The values with spin–orbit coupling rest on a further run, with no atom moved and the spins started along c. All the others leave it out. A small change in an actinide's spin doesn't show that the coupling matters little.", "The polarisation is averaged over about 0.1 eV.", "A partly filled 5f shell has several states in r²SCAN, and a calculation can end in one that is up to 0.1 eV per atom above the lowest, with another gap and another ranking of the magnetic orders. In our tests, r²SCAN's volumes for metals with moments on plutonium ran from 6% too small to 10% too large.", "The moments on plutonium are the spins alone, without the orbital moment, which opposes the spin and is usually as large or larger. The real moments on plutonium, and their order, may be quite different, and in many such metals they vanish. With five 5f electrons plutonium's real moment is about 1 μB at most, and with six it is zero, so a larger spin here doesn't mean a larger real moment.", "Without a U, r²SCAN can turn an insulating oxide or halide with moments into a metal.", "r²SCAN can give a metal moments that are too large, or that the real one lacks, and can choose the wrong order."], "caution": "Some of these results are doubtful; see the notes after them.", "structure": {"cell": {"a": 6.735, "c": 20.419}, "sites": [["Pu", "18f", 0.0028, 0.3515, 0.4062], ["P", "6c", 0, 0, 0.1661], ["O", "18f", 0.0053, 0.3185, 0.6244]], "relaxed_in": "r²SCAN", "starting_structure": "a calculated one from the Alexandria database"}, "values": {"magnetic_order": "ferromagnetic", "kind_of_order_is_decided_in_this_method": true, "net_moment_μB_per_formula_unit": 15.0, "magnetisation_T": 1.31, "site_moments_μB": {"Pu": 4.27, "P": -0.16, "O": -0.05}, "spin_polarisation_at_fermi_level_percent": 100, "whole_band_gap_of_the_insulating_spin_eV": 1.68, "with_spin_orbit": {"sizes_of_spin_moments_μB": {"Pu": 4.08, "P": 0.15}, "net_spin_moment_μB_per_formula_unit": 14.55}, "without_it_on_the_same_k_points": {"sizes_of_spin_moments_μB": {"Pu": 4.27, "P": 0.16}, "net_spin_moment_μB_per_formula_unit": 15.0}, "list_of_orders": [{"order": "parallel spins", "energy_meV_per_magnetic_atom": 0}, {"order": "spins opposed in all of the Pu–Pu pairs at 3.70 Å, none at 3.77 Å and none at 4.33 Å", "energy_meV_per_magnetic_atom": 14.8}, {"order": "spins opposed in 1/6 of the Pu–Pu pairs at 3.70 Å, 1/3 at 3.77 Å and 1/3 at 4.33 Å", "energy_meV_per_magnetic_atom": 32}, {"order": "spins opposed in none of the Pu–Pu pairs at 3.70 Å, none at 3.77 Å and all at 4.33 Å", "energy_meV_per_magnetic_atom": 37}]}, "ground_state": {"method": "r²SCAN", "program": "dft", "energy_above_hull_meV_per_atom": 69}, "notes_on_the_results": {"notes": ["By their coarse meshes of k-points, the list's energies can be several meV off.", "This is the lowest state found from ten collinear starts. The list's distances and energies, per Pu, are from rougher runs with fewer k-points, on the structure relaxed from parallel spins. With the two compared states relaxed and with the full k-points, the best other state lies 14.0 meV per Pu higher. The list leaves out further states, from +39 up.", "It is a half-metal, with its gap in the minority spin. DFT can miss strong correlation in the 5f bands of plutonium, so the real states at the Fermi level may be quite different.", "Spin–orbit coupling takes the ground state's density of states at the Fermi level from 0.56 to 1.01 per eV per atom. So large a change may come from a sharp peak, and is then unreliable."]}}